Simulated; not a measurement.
{"formula": "CsOH·2H2O", "space_group": "Pca2_1", "property": "refractive index and optical absorption", "method": {"name": "r²SCAN by independent particles, moved to HSE06's gap, without excitons, local fields, phonons or spin–orbit coupling", "program": "dft", "known_error": "In our tests on 54 crystals with direct gaps over 1.2 eV, it missed the refractive index measured below the gap by 3% on average, while Abbe numbers were about a quarter too high, and absorption near the edge was often only half the measured."}, "notes": ["The onsets share the error of HSE06's gap. In our tests on 19 crystals other than halides to which it gave over 6 eV, HSE06 missed the measured gap, mostly an edge of absorption, by 0.65 eV on average, and was usually too narrow.", "The remaining notes are on the crystal's structure and ground state.", "The gap in r²SCAN is typically 20 to 30% too narrow, by our tests."], "structure": {"cell": {"a": 13.205, "b": 6.745, "c": 9.038}, "sites": [["Cs", "4a", 0.0797, 0.0623, 0], ["Cs", "4a", 0.154, 0.4028, 0.3882], ["O", "4a", 0.0093, 0.3114, 0.6728], ["O", "4a", 0.0597, 0.6843, 0.7395], ["O", "4a", 0.1255, 0.5251, 0.0047], ["O", "4a", 0.1448, 0.8955, 0.3614], ["O", "4a", 0.197, 0.1921, 0.6934], ["O", "4a", 0.2287, 0.8069, 0.6252], ["H", "4a", 0.0341, 0.7507, 0.2454], ["H", "4a", 0.0439, 0.5447, 0.7108], ["H", "4a", 0.0719, 0.5864, 0.0708], ["H", "4a", 0.108, 0.5795, 0.9071], ["H", "4a", 0.1267, 0.7213, 0.692], ["H", "4a", 0.1232, 0.2265, 0.686], ["H", "4a", 0.1777, 0.8663, 0.4588], ["H", "4a", 0.1962, 0.8669, 0.2844], ["H", "4a", 0.2051, 0.0529, 0.6644], ["H", "4a", 0.2246, 0.707, 0.0889]], "relaxed_in": "r²SCAN", "starting_structure": "a measured one from the Crystallography Open Database"}, "values": {"refractive_index_at_long_wavelengths": 1.53, "electronic_permittivity": 2.36, "refractive_index_at_589_nm": 1.55, "refractive_index_at_589_nm_by_polarisation": {"along a": 1.55, "along b": 1.54, "along c": 1.55}, "birefringence_at_long_wavelengths": 0.009, "birefringence_at_589_nm": 0.009, "abbe_number": 69, "onset_of_direct_absorption_at_1_per_μm_eV": 6.66, "onset_above_band_gap_eV": 0.23, "onset_of_direct_absorption_at_10_per_μm_eV": 7.75, "direct_absorption_at_589_nm_per_μm": 0, "efficiency_of_an_ideal_solar_cell_0.5_μm_thick_by_direct_absorption_percent": 0.0}, "ground_state": {"method": "r²SCAN", "program": "dft", "energy_above_hull_meV_per_atom": 0, "magnetic_order": "none"}, "notes_on_the_results": {"notes": ["Every transition is moved up by 1.06 eV, which makes the least direct gap 6.45 eV, as in HSE06. The band gap in HSE06 is 6.43 eV, and without phonons nothing is absorbed between the two.", "The transition across r²SCAN's least direct gap, at Γ, is weak: its Kane energy 2|p|²/m is 0.66 eV, as a mean over polarisations (0.00 along a, 0.75 along b and 1.2 along c). That is summed over the 4 transitions within about 0.03 eV of the lowest. The first transition at that point whose mean Kane energy is 1 eV or more lies 1.09 eV higher.", "Some polarisation reaches 1 per μm at 6.56 eV, and at 6.69 eV all of them do, a spread of 0.13 eV. By axis, it is first reached at 6.69 eV along a, 6.65 eV along b and 6.56 eV along c.", "Up to 13 eV, the mean ε₂, smoothed, has peaks of 1.7 at 9.3 eV and 1.3 at 11.3 eV."]}, "run_times": {"this_property": ["HSE06 single point with band energies (72 atoms, 8 k-points, bands at 4 k-points): 47 s on 32 vCPUs (AMD EPYC).", "r²SCAN single point with independent-particle optics, 2 runs (72 atoms, 24 k-points): 38 s (1 k-point for the optics, 122 empty bands) and 12 min (186 empty bands) on 16 vCPUs (AMD EPYC).", "Together these used 3.7 vCPU-hours."]}}